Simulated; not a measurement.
{"formula": "NbNi3", "space_group": "Pmmn", "property": "Raman spectrum", "method": {"name": "harmonic modes at Γ, from force constants by perturbation theory in r²SCAN", "program": "The DFT code, with our own scripts for the modes and their symmetries", "known_error": "In our tests on 8 metals, half of 23 measured Raman lines were met within 2.1%, but three were 13 to 15% off."}, "notes": ["The lines' areas aren't calculated.", "The k-points can move a metal's low modes far: in our tests a denser mesh raised one by half in one metal, and made a large imaginary one real in another."], "caution": "Some of these results are doubtful; see the notes after them.", "structure": {"origin_choice": 2, "cell": {"a": 4.216, "b": 5.062, "c": 4.512}, "sites": [["Nb", "2a", 0.25, 0.25, 0.1505], ["Ni", "2b", 0.25, 0.75, 0.1833], ["Ni", "4e", 0.25, 0.001, 0.6583]], "relaxed_in": "r²SCAN", "starting_structure": "a measured one from the Crystallography Open Database"}, "values": {"lines_allowed_by_symmetry": 12, "strongest_line_cm-1": null, "strongest_line_percent_of_area": null, "strongest_line_efficiency_1e-9_per_cm_per_sr": null, "total_efficiency_1e-9_per_cm_per_sr": null, "lines": [{"frequency_cm-1": 141, "symmetry": "B3g", "kinetic_energy_and_motion": "Ni 98%"}, {"frequency_cm-1": 144, "symmetry": "B2g", "kinetic_energy_and_motion": "Nb 73%, Ni 27%"}, {"frequency_cm-1": 149, "symmetry": "B3g", "kinetic_energy_and_motion": "Nb 62%, Ni 38%"}, {"frequency_cm-1": 151, "symmetry": "Ag", "kinetic_energy_and_motion": "Nb 57%, Ni 43%"}, {"frequency_cm-1": 178, "symmetry": "Ag", "kinetic_energy_and_motion": "Ni 75%, Nb 25%"}, {"frequency_cm-1": 181, "symmetry": "B2g", "kinetic_energy_and_motion": "Ni 95%"}, {"frequency_cm-1": 227, "symmetry": "B1g", "kinetic_energy_and_motion": "Ni 100%"}, {"frequency_cm-1": 234, "symmetry": "B3g", "kinetic_energy_and_motion": "Ni 98%"}, {"frequency_cm-1": 238, "symmetry": "Ag", "kinetic_energy_and_motion": "Ni 97%"}, {"frequency_cm-1": 251, "symmetry": "B3g", "kinetic_energy_and_motion": "Ni 67%, Nb 33%"}, {"frequency_cm-1": 265, "symmetry": "B2g", "kinetic_energy_and_motion": "Ni 78%, Nb 22%"}, {"frequency_cm-1": 268, "symmetry": "Ag", "kinetic_energy_and_motion": "Ni 85%"}], "optical_modes_by_where_symmetry_allows_them": {"Raman": "4Ag + B1g + 3B2g + 4B3g", "infrared": "3B1u + 3B2u + 2B3u", "neither Raman nor infrared": "Au"}}, "ground_state": {"method": "r²SCAN", "program": "dft", "energy_above_hull_meV_per_atom": 0, "magnetic_order": "none"}, "notes_on_the_results": {"notes": ["In r²SCAN the crystal has no gap, so any laser would be in resonance.", "A separate calculation of its harmonic spectrum, by frozen waves, found no imaginary mode at its own wavevectors."]}, "run_times": {"this_property": ["r²SCAN DFPT Γ-point phonons with their ground state (8 atoms, 896 k-points): 12 min on 16 vCPUs (AMD EPYC)."]}}